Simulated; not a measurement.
{"formula": "Ca5Ga2Ge", "space_group": "I4/mcm", "property": "plasma frequency and Fermi velocity", "method": {"name": "r²SCAN", "program": "The DFT code and BoltzTraP2 26.3.1", "known_error": "In our tests on 28 metals, its plasma frequencies missed the measured ones by 13% in the median and were mostly too high, most of all in the magnets Fe and FeSn, at 1.7 and 2.6 times the measured."}, "notes": ["BoltzTraP2 interpolated the bands from 301 irreducible k-points. The sums over the Fermi surface are at 300 K, without spin–orbit coupling. The plasma frequency is Drude's, unscreened. All electrons are taken to have one mean free path λ, which isn't calculated. Correlations that make electrons heavier are left out.", "These are the figures of the magnetic order that is given, and can change much with that order."], "caution": "The crystal's structure or ground state is in some doubt; see the notes after the results.", "structure": {"cell": {"a": 7.86, "c": 14.657}, "sites": [["Ca", "4c", 0, 0, 0], ["Ca", "16l", 0.179, 0.679, 0.1434], ["Ga", "8h", 0.3897, 0.8897, 0], ["Ge", "4a", 0, 0, 0.25]], "relaxed_in": "r²SCAN", "starting_structure": "a calculated one from the Alexandria database"}, "values": {"plasma_frequency_eV": 1.95, "rms_fermi_velocity_1e5_m_per_s": 2.5, "resistivity_times_mean_free_path_1e-16_ohm_m2": 35.6, "lowest_plasma_frequency_eV": 1.85, "highest_plasma_frequency_eV": 2.0, "resistivity_times_mean_free_path_along_best_axis_1e-16_ohm_m2": 34.9, "resistivity_times_mean_free_path_along_worst_axis_1e-16_ohm_m2": 37.3, "spin_polarisation_of_current_percent": 0}, "ground_state": {"method": "r²SCAN", "program": "dft", "energy_above_hull_meV_per_atom": 44, "magnetic_order": "ferromagnetic", "kind_of_order_is_decided_in_this_method": false}, "notes_on_the_results": {"notes": ["The plasma frequency is 2.00 eV in the ab plane and 1.85 along c, with a root mean square of 1.95.", "The resistivity times λ is 34.9 × 10⁻¹⁶ Ω m² in the ab plane and 37.3 along c, with a harmonic mean of 35.6.", "The mean plasma frequency is 1.38 eV for the majority spin and 1.38 eV for the minority spin, which add in squares. In these sums the two spins have 0.37 and 0.29 states per eV and atom, with root-mean-square velocities of 2.35 and 2.68 × 10⁵ m/s. With one relaxation time, the current's spin polarisation is 0%.", "The remaining notes are on the crystal's structure and ground state.", "The magnetic order is undecided, since the lowest states are too close to rank with confidence. DFT often gives a metal weak moments that the real one lacks, so this one's may not be real."]}, "run_times": {"this_property": ["r²SCAN single point with band energies, 7 runs (16 atoms, 200 k-points, spin-polarised): from 32 s (bands at 27 k-points) to 4.5 min (bands at 320 k-points) on 16 vCPUs, summing to 12 min.", "BoltzTraP2, band interpolation and Boltzmann transport, 4 runs (16 atoms): from 3 s (15 bands, 27 irreducible k-points) to 5 s (16 bands, 148 irreducible k-points) on 4 vCPUs (AMD EPYC), summing to 15 s.", "Together these used 3.3 vCPU-hours."]}}